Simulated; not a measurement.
{"formula": "Nd2MoO6", "space_group": "I4_1/acd", "property": "relaxed structure and formation energy", "method": {"name": "r²SCAN", "program": "our DFT code", "known_error": "On compounds of trivalent lanthanides with 4f in the core in our tests, it missed measured volumes by 1.5% and five formation enthalpies by 0.1 eV per atom on average. Its competing phases and elements may have used one too. Put on one zero, their energies agreed within 0.13 meV per atom in nine of ten, but about one magnetic run in fifty ended in another state."}, "notes": ["A learned potential took the relaxation's first steps, and DFT finished it. No distortion of lower symmetry was looked for, except any that an order of spins or orbitals brings, so the crystal may be unstable against one.", "The hull is built from a list of measured and predicted phases of these elements, in the same method. Most of those were relaxed by a learned potential and then loosely by DFT, which in a few left the potential's cell as it was.", "A label such as O1 counts that element's sites, in the structure's order.", "The formation energy is relative to double hcp Nd, bcc Mo and O₂ molecules.", "Nd is calculated as trivalent, with its 4f electrons held in the core, so their moment and levels are left out. Its PAW file is pslibrary's, regenerated with an added f projector that was set by agreement with VASP.", "Holding 4f in the core leaves false steps in formation energy from one lanthanide to the next. In our tests against measurement, and relative to La₂O₃, the sesquioxides in plain r²SCAN are bound too weakly by 0.4 eV for each Pr, 0.25 for Nd and 0.1 for Sm, and too strongly by up to 0.1 for Tb to Er and 0.2 for Tm. Gd's and Lu's, with 4f in the valence, are 0.15 and 0.2 too weak on that scale. The steps are smaller in alloys. The energy above the hull mostly cancels these steps. A frozen 4f shell overstates the lanthanides' contraction. In our r²SCAN tests against measured cells, insulators' volumes were typically 2% too large with Pr or Nd and 1 to 2% too small with Dy to Tm, against 0.5% too large with Y, La or Lu.", "The gap in r²SCAN is usually too narrow, but the 4f levels that are left out, above all Pr's and Tb's, can really lie inside a wide gap, and make the real one narrower still."], "structure": {"origin_choice": 2, "cell": {"a": 5.693, "c": 31.704}, "sites": [["Nd", "16d", 0, 0.25, 0.0381], ["Mo", "8a", 0, 0.25, 0.375], ["O", "16e", 0.2439, 0, 0.25], ["O", "32g", 0.1688, 0.0783, 0.8391]], "relaxed_in": "r²SCAN", "before_relaxation": {"source": "a calculated one from the Materials Project", "space_group": "I4_1/acd", "origin_choice": 2, "cell": {"a": 5.738, "c": 32.01}, "sites": [["Nd", "16d", 0, 0.25, 0.0376], ["Mo", "8a", 0, 0.25, 0.375], ["O", "16e", 0.2436, 0, 0.25], ["O", "32g", 0.169, 0.0761, 0.8387]]}}, "values": {"formation_energy_eV_per_atom": -3.123, "energy_above_hull_meV_per_atom": 0, "band_gap_eV": 2.9, "gap_is_direct": false, "least_direct_gap_eV": 3.02, "density_g_per_cm3": 6.21, "volume_Å3_per_atom": 14.27, "magnetic_order_without_4f_moments": "none", "dimensions_of_bonding": 3, "is_polar": false, "nearest_neighbours_Å": {"Mo–O": 1.78, "Nd–O": 2.33}, "neighbours": {"Nd": "8 O (4 at 2.33 to 2.37 and 4 at 2.65 to 2.67 Å)", "Mo": "4 O at 1.78 Å [MoO₄ tetrahedron, angles 101 to 114°]", "O1": "4 Nd (2 at 2.33 and 2 at 2.37 Å)", "O2": "1 Mo at 1.78 Å and 2 Nd at 2.65 and 2.67 Å"}, "shortest_distances_of_other_pairs_Å": {"Nd–Nd": 3.73, "Nd–Mo": 3.96}, "lowest_mixture_of_other_formulas": [{"formula": "Nd6MoO12", "space_group": "R-3", "share_of_atoms": 0.528, "formation_energy_eV_per_atom": -3.374, "structure_is_from": "Alexandria"}, {"formula": "Nd2Mo3O12", "space_group": "C2/c", "share_of_atoms": 0.472, "formation_energy_eV_per_atom": -2.709, "structure_is_from": "the Materials Project"}], "energy_above_that_mixture_meV_per_atom": -63}, "notes_on_the_results": {"notes": ["Through its 8 O, Nd shares edges with 8 Nd, and corners with 4 Mo. Through its 4 O, Mo shares corners with 8 Nd.", "Another structure of this formula, one built by analogy with a form of Pr₂MoO₆, in space group C2/c, lies 3 meV per atom below the crystal, which counts as a tie, and its volume is about 2% smaller.", "The relaxed crystal is itself among the listed phases, one from the Materials Project, and the Materials Project or the COD lists a sample in its space group.", "No moments survive from a start with parallel spins.", "The band gap is indirect, from a point near k = (0.47, 0, 1) to Γ. The least direct gap lies at Γ. Here k is in the reciprocal axes of the conventional cell."]}, "run_times": {"relaxation_and_ground_state": ["The learned potential PET-OMat, first guess at the structure, which DFT may not use (36 atoms): 12 s on 4 vCPUs (AMD EPYC).", "Our DFT code, r²SCAN single point (36 atoms, 25 k-points, spin-polarised): 33 s on 4 vCPUs (AMD EPYC).", "Our DFT code, r²SCAN single point (36 atoms, 100 k-points): 15 s on 16 vCPUs (AMD EPYC).", "Our DFT code, r²SCAN relaxation (36 atoms, 25 k-points, 5 steps): 12 s on 16 vCPUs (AMD EPYC).", "Our DFT code, r²SCAN single point with band energies, 3 runs (36 atoms, 25 k-points): from 8 s (bands at 10 k-points) to 13 s (bands at 26 k-points) on 16 vCPUs (AMD EPYC), summing to 31 s.", "Together these used 18 vCPU-minutes."]}}